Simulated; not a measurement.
{"formula": "C16H8F6O2", "space_group": "P2_1/c", "property": "electric field gradients and quadrupole couplings", "method": {"name": "r²SCAN+rVV10", "program": "dft", "known_error": "In our tests on 74 crystals, 83 quadrupole couplings of various elements lay typically 10% from the measured ones, and within 25% four times in five, though small ones can be far off."}, "notes": ["The gradients are for atoms at rest. Vzz is the tensor's principal value of largest size. A coupling is the size of eQVzz/h, for the isotope's tabulated quadrupole moment Q (Stone, IAEA, INDC(NDS)-0833, 2021). A site's number counts its element's sites in the structure's order.", "Our tests had no ²H. Where water or a CH₃, NH₃ or NH₄ group turns, a measured coupling is an average, and can be far smaller.", "The remaining notes are on the crystal's structure and ground state.", "In a crystal of molecules, the gap in r²SCAN+rVV10 was typically 35 to 45% narrower than by G₀W₀ in our tests."], "caution": "Some of these results are doubtful; see the notes after them.", "structure": {"cell": {"a": 13.538, "b": 4.847, "c": 10.651, "beta": 112.31}, "sites": [["C", "4e", 0.0368, 0.0803, 0.0238], ["C", "4e", 0.114, 0.0408, 0.6801], ["C", "4e", 0.1199, 0.2284, 0.5823], ["C", "4e", 0.1949, 0.6505, 0.2395], ["C", "4e", 0.2082, 0.215, 0.5444], ["C", "4e", 0.2813, 0.662, 0.2004], ["C", "4e", 0.2872, 0.0199, 0.6019], ["C", "4e", 0.3814, 0.0071, 0.561], ["H", "4e", 0.0175, 0.6145, 0.2568], ["H", "4e", 0.1887, 0.7068, 0.8148], ["H", "4e", 0.2136, 0.1423, 0.9692], ["H", "4e", 0.3438, 0.6877, 0.746], ["O", "4e", 0.0268, 0.0564, 0.7129], ["F", "4e", 0.3621, 0.1343, 0.4413], ["F", "4e", 0.4091, 0.7449, 0.5478], ["F", "4e", 0.4684, 0.1293, 0.6529]], "relaxed_in": "r²SCAN+rVV10", "starting_structure": "a measured one from the Crystallography Open Database"}, "values": {"sites": {"C1": {"Vzz_1e21_V_per_m2": -2.07, "asymmetry": 0.11}, "C2": {"Vzz_1e21_V_per_m2": -3.5, "asymmetry": 0.11}, "C3": {"Vzz_1e21_V_per_m2": -1.38, "asymmetry": 0.55}, "C4": {"Vzz_1e21_V_per_m2": 1.93, "asymmetry": 0.34}, "C5": {"Vzz_1e21_V_per_m2": 2.9, "asymmetry": 0.17}, "C6": {"Vzz_1e21_V_per_m2": 3.3, "asymmetry": 0.16}, "C7": {"Vzz_1e21_V_per_m2": -1.58, "asymmetry": 0.64}, "C8": {"Vzz_1e21_V_per_m2": -4.02, "asymmetry": 0.06}, "H1": {"Vzz_1e21_V_per_m2": 3.3, "asymmetry": 0.18, "isotope": "2H", "quadrupole_coupling_size_MHz": 0.228, "highest_NQR_line_MHz": 0.181}, "H2": {"Vzz_1e21_V_per_m2": 2.84, "asymmetry": 0.08, "isotope": "2H", "quadrupole_coupling_size_MHz": 0.196, "highest_NQR_line_MHz": 0.151}, "H3": {"Vzz_1e21_V_per_m2": 2.86, "asymmetry": 0.06, "isotope": "2H", "quadrupole_coupling_size_MHz": 0.198, "highest_NQR_line_MHz": 0.152}, "H4": {"Vzz_1e21_V_per_m2": 2.83, "asymmetry": 0.06, "isotope": "2H", "quadrupole_coupling_size_MHz": 0.196, "highest_NQR_line_MHz": 0.15}, "O": {"Vzz_1e21_V_per_m2": 14.7, "asymmetry": 0.86, "Vzz_axis": "at 45° to the line to its nearest atom, an H", "isotope": "17O", "quadrupole_coupling_size_MHz": 9.12, "highest_NQR_line_MHz": 2.47}, "F1": {"Vzz_1e21_V_per_m2": 27.2, "asymmetry": 0.05}, "F2": {"Vzz_1e21_V_per_m2": 27.4, "asymmetry": 0.05}, "F3": {"Vzz_1e21_V_per_m2": 27.5, "asymmetry": 0.05}}}, "ground_state": {"method": "r²SCAN+rVV10", "program": "dft", "energy_above_hull_meV_per_atom": 293, "magnetic_order": "none"}, "notes_on_the_results": {"notes": ["By Löwdin's projections, O's p orbital along the axis of Vzz holds 1.34 electrons, and the two across it 1.76 each on average. These counts move charge from anions to cations, so they compare only between sites with like neighbours, and to about 0.03 electron. In our tests such counts followed large changes of a gradient, but not always those of about 10%.", "Where the asymmetry is near 1, Vzz's sign and axis say little.", "The remaining notes are on the crystal's structure and ground state.", "Its volume ends 5% smaller than in the measured structure from which it began. The calculation leaves out thermal and zero-point expansion."]}, "run_times": {"this_property": ["r²SCAN+rVV10 single point with electric field gradients (64 atoms, 60 k-points): 29 s on 16 vCPUs (Intel Xeon).", "r²SCAN+rVV10 single point (64 atoms, 60 k-points): 29 s on 16 vCPUs (Intel Xeon).", "Together these used 15 vCPU-minutes."]}}